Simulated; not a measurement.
{"formula": "Np6PuO12", "space_group": "P-1", "property": "Mössbauer parameters", "of": {"nucleus": "237Np"}, "method": {"name": "r²SCAN", "program": "dft", "known_error": "In our tests its isomer shifts missed 6 measured ones by 6 mm/s on average, of a range of 92."}, "notes": ["The parameters are for atoms at rest. They are calculated with harder PAW data than usual. Velocities are for the γ ray of 59.54 keV. They are calculated without the U, on the structure and in the magnetic order that r²SCAN+U gave. The coupling is eQVzz, for the ground level's tabulated quadrupole moment Q of +3886 mb (Stone, IAEA, INDC(NDS)-0833, 2021). A site's number counts its element's sites in the structure's order.", "The isomer shift is against NpAl₂, from the density at the nucleus by a straight line that is fitted to the measured shifts of 6 sites. So few sites, of which only one is in a metal, make the known error itself unsure. The one of Np(VI) was missed by 16 mm/s when it was left out of the fit. We haven't compared this nucleus's calculated couplings with measured ones.", "Spin–orbit coupling is left out, which can move the gradients at and beside Np and Pu. In our tests it moved some heavy elements' by next to nothing, and Bi's in Bi₂Se₃ by over half.", "The gradients are those of the magnetic state, whose order, uneven filling of the orbitals or slight distortion can give a site a gradient or an asymmetry that the structure's symmetry forbids.", "The remaining notes are on the crystal's structure and ground state.", "The ground state's moments on neptunium and plutonium are the spins alone, without the orbital moments that spin–orbit coupling brings. The real moments on neptunium and plutonium, and their order, may be quite different, or they may vanish.", "r²SCAN+U can choose the wrong magnetic order, or give one to a crystal that really has none.", "With a U, an order of the f orbitals can distort a crystal far more than it really does."], "caution": "The crystal's structure or ground state is in some doubt; see the notes after the results.", "structure": {"cell": {"a": 6.732, "b": 6.779, "c": 6.8, "alpha": 100.06, "beta": 100.55, "gamma": 99.3}, "sites": [["Np", "2i", 0.1391, 0.3047, 0.6005], ["Np", "2i", 0.2979, 0.6024, 0.1366], ["Np", "2i", 0.398, 0.8617, 0.7008], ["Pu", "1a", 0, 0, 0], ["O", "2i", 0.0643, 0.321, 0.917], ["O", "2i", 0.0699, 0.9264, 0.6689], ["O", "2i", 0.1692, 0.5685, 0.428], ["O", "2i", 0.3257, 0.9204, 0.0629], ["O", "2i", 0.4025, 0.553, 0.8162], ["O", "2i", 0.4277, 0.1796, 0.5765]], "relaxed_in": "r²SCAN+U (U = 1 eV on Np and 1 eV on Pu)", "starting_structure": "a calculated one from the Alexandria database"}, "values": {"sites": {"Np1": {"isomer_shift_mm_per_s": -2, "quadrupole_coupling_mm_per_s": null}, "Np2": {"isomer_shift_mm_per_s": 14, "quadrupole_coupling_mm_per_s": null}, "Np3": {"isomer_shift_mm_per_s": 16, "quadrupole_coupling_mm_per_s": null}}, "mean_isomer_shift_mm_per_s": 9}, "ground_state": {"method": "r²SCAN+U", "program": "dft", "energy_above_hull_meV_per_atom": 14, "magnetic_order": "ferromagnetic", "kind_of_order_is_decided_in_this_method": false}, "notes_on_the_results": {"notes": ["At Np1 the calculation gives a quadrupole coupling eQVzz of ±44.67 mm/s, from Vzz = ±22.8 and η = 0.97, with Vzz in 10²¹ V/m².", "At Np2 the calculation gives a quadrupole coupling eQVzz of +35.23 mm/s, from Vzz = +18.0 at 13° to its shortest bond (to O) and η = 0.63, with Vzz in 10²¹ V/m².", "At Np3 the calculation gives a quadrupole coupling eQVzz of −38.32 mm/s, from Vzz = −19.6 at 75° to its shortest bond (to O) and η = 0.80, with Vzz in 10²¹ V/m².", "No quadrupole coupling is given as a value, since the f shell may be partly filled, and this calculation can't be relied on for which of its orbitals are filled.", "No hyperfine field is given, since at Np it usually comes mostly from the 5f electrons' orbital moment, which needs spin–orbit coupling.", "The remaining notes are on the crystal's structure and ground state.", "The crystal's relaxation began in space group R-3 with 19 atoms in the primitive cell, and didn't keep that symmetry.", "The magnetic order is undecided, since the lowest states are too close to rank with confidence.", "The electrons with a U may settle in several states, and this is the lowest that a search found in this cell.", "The ground state's Fermi level lies about 0.1 eV below a gap of about 0.5 eV, with 1 hole between them for every 19 atoms.", "The crystal comes out as a metal with its U, which suits insulators: a U favours moments, and an order of charges or orbitals that would open a gap can be missed."]}, "run_times": {"this_property": ["r²SCAN single point, 2 runs (19 atoms, spin-polarised): 57 s (36 k-points) and 8.6 min (360 k-points) on 16 vCPUs (Intel Xeon).", "r²SCAN single point with electric field gradients (19 atoms, 770 k-points, spin-polarised, 800 eV cutoff): 31 min on 32 vCPUs (Intel Xeon).", "r²SCAN single point with electric field gradients (19 atoms, 360 k-points, spin-polarised, 800 eV cutoff): 62 min on 16 vCPUs (Intel Xeon).", "Together these used 36 vCPU-hours."]}}